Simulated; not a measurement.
{"formula": "C10H6O4N4", "space_group": "Fmmm", "property": "electric field gradients and quadrupole couplings", "method": {"name": "r²SCAN+rVV10", "program": "dft", "known_error": "In our tests on 74 crystals, 83 quadrupole couplings of various elements lay typically 10% from the measured ones, and within 25% four times in five, though small ones can be far off."}, "notes": ["The gradients are for atoms at rest. Vzz is the tensor's principal value of largest size. A coupling is the size of eQVzz/h, for the isotope's tabulated quadrupole moment Q (Stone, IAEA, INDC(NDS)-0833, 2021). A site's number counts its element's sites in the structure's order.", "Our tests had no ²H, and no ¹⁴N in a molecule. Where water or a CH₃, NH₃ or NH₄ group turns, a measured coupling is an average, and can be far smaller.", "The remaining notes are on the crystal's structure and ground state.", "In a crystal of molecules, the gap in r²SCAN+rVV10 was typically 35 to 45% narrower than by G₀W₀ in our tests."], "caution": "Some of these results are doubtful; see the notes after them.", "values": {"sites": {"C1": {"Vzz_1e21_V_per_m2": 3.57, "asymmetry": 0.16}, "C2": {"Vzz_1e21_V_per_m2": 2.64, "asymmetry": 0.33}, "C3": {"Vzz_1e21_V_per_m2": 2.67, "asymmetry": 0.79}, "H1": {"Vzz_1e21_V_per_m2": 2.83, "asymmetry": 0.02, "isotope": "2H", "quadrupole_coupling_size_MHz": 0.195, "highest_NQR_line_MHz": 0.147}, "H2": {"Vzz_1e21_V_per_m2": 1.97, "asymmetry": 0.35, "isotope": "2H", "quadrupole_coupling_size_MHz": 0.136, "highest_NQR_line_MHz": 0.114}, "O": {"Vzz_1e21_V_per_m2": -11.6, "asymmetry": 0.93, "isotope": "17O", "quadrupole_coupling_size_MHz": 7.2, "highest_NQR_line_MHz": 1.93}, "N": {"Vzz_1e21_V_per_m2": 8.83, "asymmetry": 0.86, "Vzz_axis": "towards a neighbouring N", "isotope": "14N", "quadrupole_coupling_size_MHz": 4.36, "highest_NQR_line_MHz": 4.21}}}, "structure": {"cell": {"a": 5.846, "b": 8.907, "c": 17.129}, "sites": [["C", "8h", 0, 0.1576, 0], ["C", "16m", 0, 0.0791, 0.07], ["C", "16m", 0, 0.1616, 0.144], ["H", "8h", 0, 0.2792, 0], ["H", "16m", 0, 0.1256, 0.2648], ["O", "16m", 0, 0.1985, 0.3521], ["N", "16m", 0, 0.077, 0.2088]], "relaxed_in": "r²SCAN+rVV10", "starting_structure": "a measured one from the Crystallography Open Database"}, "ground_state": {"method": "r²SCAN+rVV10", "program": "dft", "energy_above_hull_meV_per_atom": 213, "magnetic_order": "none"}, "notes_on_the_results": {"notes": ["By Löwdin's projections, N's p orbital along the axis of Vzz holds 1.04 electrons, and the two across it 1.45 each on average. These counts move charge from anions to cations, so they compare only between sites with like neighbours, and to about 0.03 electron. In our tests such counts followed large changes of a gradient, but not always those of about 10%.", "Where the asymmetry is near 1, Vzz's sign and axis say little.", "The remaining notes are on the crystal's structure and ground state.", "Its volume ends 6% smaller than in the measured structure from which it began. The calculation leaves out thermal and zero-point expansion."]}, "run_times": {"this_property": ["r²SCAN+rVV10 single point with electric field gradients (24 atoms, 189 k-points): 7 s on 16 vCPUs (AMD EPYC).", "r²SCAN+rVV10 single point (24 atoms, 189 k-points): 11 s on 16 vCPUs (AMD EPYC).", "Together these used 4.8 vCPU-minutes."]}}